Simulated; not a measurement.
{"formula": "VSnSb", "space_group": "Fmmm", "property": "orbital make-up of the electronic states", "method": {"name": "r²SCAN, with Löwdin's projections of the states", "program": "our DFT code", "known_error": "In our tests on 61 crystals, our DFT code and VASP agreed within 0.05 eV on a centre and 1 point on a share nine times in ten, but another choice of orbitals often changes a share by 10 to 60% of itself, and typically moves a centre by 0.1 eV, or by 0.3 for an early metal's d and 0.7 for a metal's p."}, "notes": ["Our DFT code projects the states on free atoms' orbitals, made orthogonal by Löwdin's method, and our own script averages over energy, so counts and shares are approximate.", "A shell's centre is the mean energy of the middle 80% of its filled states, over all its element's atoms, and its marks are the means around their 10% and 90% points. Its count includes its share of the bonds, so a formally empty shell has one too.", "Energies are from the Fermi level, and states are counted down to −17 eV. A shell may have gaps between its marks, so its centre is a mean and needn't be a level. Weight in a distant band can pull a mark far out, and the centre too.", "Densities of states are of both spins, and are converged to about 5%, except beside narrow peaks and in dips. Those at the Fermi level are averaged over about 0.1 eV, so beside a steep edge they take in its tail.", "The rest of the states lies in shells that aren't named, such as most elements' outer s, or in no orbital, as between the atoms. Most metals' empty p shells aren't projected on, so their neighbours' counts and shares take in part of that weight.", "These states are calculated without spin–orbit coupling, which would split Sb 5p and Sn 5p.", "The remaining notes are on the crystal's structure and ground state.", "r²SCAN puts grey tin, the reference for Sn, about 0.1 eV per atom too far below white tin, the metal (against the real difference in Mehl et al., arXiv:2010.07168). So a metal's formation energy can be about 0.1 eV too high for each Sn atom, as our fit to measured intermetallics also finds, with a wide scatter. That changes its energy above the hull only where elemental Sn is a competing phase.", "r²SCAN can give a metal moments that are too large, or that the real one lacks, and can choose the wrong order.", "r²SCAN's large moments on V made several metals' volumes over 5% too large in our tests."], "values": {"filled_shells": {"V 3d": {"electrons_per_atom": 4.0, "centre_eV": -1.91, "lower_mark_eV": -4.3, "upper_mark_eV": -0.7}, "Sn 5s": {"electrons_per_atom": 1.5, "centre_eV": -7.32, "lower_mark_eV": -10.0, "upper_mark_eV": -3.2}, "Sn 5p": {"electrons_per_atom": 2.7, "centre_eV": -3.41, "lower_mark_eV": -8.8, "upper_mark_eV": -1.0}, "Sb 5s": {"electrons_per_atom": 1.7, "centre_eV": -9.73, "lower_mark_eV": -12.0, "upper_mark_eV": -4.9}, "Sb 5p": {"electrons_per_atom": 3.3, "centre_eV": -3.66, "lower_mark_eV": -7.7, "upper_mark_eV": -1.2}}, "states_at_the_fermi_level_per_eV_per_atom": 0.34, "mean_states_per_eV_per_atom_in_ranges_from_the_fermi_level": {"−1.5 to 0 eV": 0.59, "−0.3 to 0 eV": 0.3, "0 to 0.3 eV": 0.35, "0 to 1.5 eV": 0.89}, "shares_at_the_fermi_level_percent": {"V 3d": 54, "Sb 5p": 22, "Sn 5p": 15, "Sn 5s": 3, "Sb 5s": 2, "the rest": 5}, "states_at_the_fermi_level_per_eV_per_atom_of_its_element": {"V 3d": 0.54, "Sn 5s": 0.035, "Sn 5p": 0.15, "Sb 5s": 0.017, "Sb 5p": 0.22}}, "structure": {"cell": {"a": 5.588, "b": 9.225, "c": 9.669}, "sites": [["V", "8f", 0.25, 0.25, 0.25], ["Sn", "8h", 0, 0.1574, 0], ["Sb", "8i", 0, 0, 0.3466]], "relaxed_in": "r²SCAN", "starting_structure": "a calculated one, made by putting other elements into a structure from the Materials Project or the Crystallography Open Database and relaxing it with the learned potential PET-OMat"}, "ground_state": {"method": "r²SCAN", "program": "our DFT code", "energy_above_hull_meV_per_atom": 68, "magnetic_order": "antiferromagnetic"}, "notes_on_the_results": {"notes": ["Within 1.5 eV of the Fermi level the density of states, per eV and atom and averaged over about 0.1 eV, is highest (1.32) at −1.35 eV. It stays above half of that from −2.33 to −1.12 eV, which reaches beyond those 1.5 eV. Within 1.5 eV of the Fermi level it is lowest (0.27) at −0.25 eV."]}, "run_times": {"this_property": ["Our DFT code, r²SCAN single point with density of states (12 atoms, 252 k-points, 1,200-point k-mesh for the density of states, spin-polarised): 76 s on 16 vCPUs (AMD EPYC)."]}}